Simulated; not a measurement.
{"formula": "Ca2Si5N8", "space_group": "P2_1", "property": "Bader charges", "method": {"name": "r²SCAN, with Bader's analysis of the density", "program": "our DFT code", "known_error": "In our tests on over 100 crystals, our DFT code's and VASP's mean charges of an element differed by 0.01 e in the median, and by about 0.3 e at most, in perchlorates, where our DFT code's match a calculation with all the electrons."}, "notes": ["Sites are numbered by element in the order of the structure's list, and are given only where an element's atoms differ by 0.05 e or more.", "A Bader charge is not an oxidation state: in a salt it's usually smaller, and in an alloy it also counts how the atoms share the space.", "Our own script averages the atoms' charges, and gives any maximum of the density on a bond between two like atoms of a non-metal or metalloid to those atoms.", "The remaining notes are on the crystal's structure and ground state.", "The gap in r²SCAN is typically 20 to 30% too narrow, by our tests."], "values": {"mean_charges_e": {"Ca": 1.55, "Si": 3.19, "N": -2.38}, "charges_of_unlike_sites_e": {"N1": -2.42, "N2": -2.33, "N3": -2.34, "N4": -2.42, "N5": -2.43, "N6": -2.34, "N7": -2.33, "N8": -2.42}, "mean_basin_volumes_Å3": {"Ca": 13.4, "Si": 3.2, "N": 16.7}}, "structure": {"cell": {"a": 5.67, "b": 9.284, "c": 6.689, "beta": 91.19}, "sites": [["Ca", "2a", 0.2203, 0, 0.3962], ["Ca", "2a", 0.266, 0.3691, 0.3975], ["Si", "2a", 0.0039, 0.6923, 0.1588], ["Si", "2a", 0.2436, 0.4684, 0.9031], ["Si", "2a", 0.2565, 0.6955, 0.5604], ["Si", "2a", 0.2582, 0.9122, 0.9228], ["Si", "2a", 0.4923, 0.1848, 0.8165], ["N", "2a", 0.0075, 0.3562, 0.9729], ["N", "2a", 0.0198, 0.7314, 0.4042], ["N", "2a", 0.1915, 0.5365, 0.6752], ["N", "2a", 0.2491, 0.101, 0.9238], ["N", "2a", 0.2559, 0.5955, 0.0935], ["N", "2a", 0.3013, 0.8524, 0.6915], ["N", "2a", 0.4831, 0.1739, 0.5644], ["N", "2a", 0.4921, 0.8655, 0.0926]], "relaxed_in": "r²SCAN", "starting_structure": "a calculated one from the Open Quantum Materials Database"}, "ground_state": {"method": "r²SCAN", "program": "our DFT code", "energy_above_hull_meV_per_atom": 25, "magnetic_order": "none"}, "notes_on_the_results": {"notes": ["The remaining notes are on the crystal's structure and ground state.", "The crystal lies 25 meV per atom above another structure of this formula, one from the Materials Project in space group Cc."]}, "run_times": {"this_property": ["Our DFT code, r²SCAN single point with Bader charges (30 atoms, 120 k-points): 23 s on 16 vCPUs (AMD EPYC)."]}}